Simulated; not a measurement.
{"title": "Bi (adatom) + Si (top layer) → Bi (top layer) + Si (adatom), on Si(001)-2×1, strained by −3.0% in its plane, with its path", "sort": "an adatom's exchange into the top layer", "process": "epitaxy on Si from the vapour, or its doping, pretreatment or contamination", "equation": "Bi (adatom) + Si (top layer) → Bi (top layer) + Si (adatom)", "surface": "Si(001)-2×1, strained by −3.0% in its plane: rows of dimers, eight to a cell. It is clean. Before the step it holds one adatom, in the lowest place that was found outside the top layer. The displaced atom ends wherever the lowest path that was found leaves it, which needn't be its own lowest place.", "series": [{"series": "an adatom's exchange into the top layer, as the dopant changes (crystal: Si; face: (001)-2×1; cover: none; strain: strained by −3.0% in its plane)", "what_changes": "the dopant", "here": "Bi"}, {"series": "an adatom's exchange into the top layer, as the strain changes (dopant: Bi; crystal: Si; face: (001)-2×1; cover: none)", "what_changes": "the strain", "here": "strained by −3.0% in its plane"}], "method": {"slab": "The slab has 7 atomic layers, and was built, before its strain, at the bulk's r²SCAN+rVV10 lattice constants. Its lowest two layers are held, as is the underside's ending of H. The top's reconstruction and cover were chosen, and weren't tested against others. For this record DFT relaxed all but the 64 held atoms of the slab's 145 (BiSi₁₁₂H₃₂), in a periodic cell of 14.91 by 14.91 Å at 90° (2.22 nm²) that is 25 Å high.", "dft": "Plane-wave PAW DFT in our DFT code, with a cutoff of 510 eV (around which the plane waves fade out), the single k-point (0.25, 0.25), Gaussian smearing of 0.02 eV and a dipole correction. Structures were converged on r²SCAN+rVV10's own forces, to 0.03 eV/Å unless a doubt says otherwise, by our optimiser, in which a learned potential only chooses the next point. Each energy is then a single point with a search for lower electronic states, magnetic ones included. The values in HSE06-D3(BJ), rev-vdW-DF2 and RPBE are such single points on r²SCAN+rVV10's structures, and not those methods' own minima or saddles. RPBE has no dispersion term, so can put a state that dispersion binds, as it does a large adsorbed molecule, far too high.", "search": "Paths were searched with the potential PET-MAD (PET-MAD-S 1.6, learned from r²SCAN without spin), with D3(BJ) added. It relaxed 48 chains of images to 8 given ends, and found 44 paths, repeats included. 8 of the lowest paths were then tried in DFT. The record gives one that runs downhill from the gas if there is one, and otherwise the lowest, preferring those without side reactions. Each saddle has a negative curvature in DFT, and was followed down on both sides. A lower path, or another reaction altogether, may exist.", "zero_point_terms": "They are harmonic, from the vibrations of 5 atoms at and around the reacting bonds, with all the others held. Each is for r²SCAN+rVV10's own states, and needn't suit a method whose value is between others. ", "warnings": "The optimiser's points go through the program's interface for dynamics, which can warn of a trajectory's energy whenever the search jumps to an unrelated structure. A real change of electronic state at a given structure shows against its single point, and is then listed as a doubt."}, "known_errors": ["This sort of step hasn't been checked against measurements. Where 17 of our saddles' energies from the gas were set against experiments, mostly for small molecules on silicon and metals, r²SCAN+rVV10 was off by 0.38 eV on average (70% of their mean size), and too low in 16. On the same structures the error was 0.30 eV (55%) in rev-vdW-DF2, 0.28 eV (51%) in RPBE.", "In 94 random steps of this kind, a second search with two to four times the tries found a path more than 0.1 eV lower, or one with no barrier, in 6, where barriers averaged 1.0 eV. Six slower ones hadn't ended, and neither search can find a mechanism that wasn't among its routes.", "On our structures, mostly of non-metals, VASP's single points repeated 133 of r²SCAN+rVV10's barriers to 0.008 eV on average (1% of their mean size), and 159 reaction energies to 0.012 eV (1%). A finer k-mesh moved such values by under 0.01 eV on average (under 1%), and by 0.17 eV at most.", "Energies are electronic ones, extrapolated to no smearing, with no zero-point, thermal or entropy terms and no spin–orbit coupling. They hold for this slab and coverage, and the slab's size wasn't varied for this case."], "doubts": ["Some of these results are doubtful; see the notes after them."], "reacting_bonds": {"site_and_mechanism": "the Bi adatom takes a top Si atom's place, and pushes it out onto the surface"}, "outcome": "4 saddles were found on the path.", "values": [{"quantity": "barrier", "definition": "The energy of saddle 3 less that of the surface before the step. It's the path's largest rise from a minimum to a later saddle.", "eV": {"r²SCAN+rVV10": 1.33, "HSE06-D3(BJ)": 1.09, "rev-vdW-DF2": 1.07, "RPBE": 1.32}, "agreement": "The slab's 3 methods with dispersion span 0.26 eV, or 20% of r²SCAN+rVV10's value.", "zero_point_term_to_add_eV": {"r²SCAN+rVV10": -0.04}}, {"quantity": "reverse barrier", "definition": "The energy of saddle 3 less that of the path's end. It's the largest such rise on the way back from the path's end.", "eV": {"r²SCAN+rVV10": 1.28, "HSE06-D3(BJ)": 1.1, "rev-vdW-DF2": 1.11, "RPBE": 1.15}, "agreement": "The slab's 3 methods with dispersion span 0.18 eV, or 14% of r²SCAN+rVV10's value.", "zero_point_term_to_add_eV": {"r²SCAN+rVV10": -0.02}}, {"quantity": "reaction energy", "definition": "The energy of the path's end less that of the surface before the step. It's negative where the step releases energy. The product is the minimum in which this path ends, and may not be the lowest.", "eV": {"r²SCAN+rVV10": 0.05, "HSE06-D3(BJ)": -0.01, "rev-vdW-DF2": -0.04, "RPBE": 0.17}, "agreement": "The slab's 3 methods with dispersion disagree on the sign, and span 0.09 eV. RPBE, without dispersion, has the same sign as r²SCAN+rVV10.", "zero_point_term_to_add_eV": {"r²SCAN+rVV10": -0.01}}, {"quantity": "reaction energy to the lowest product found", "definition": "The same equation's energy, to the lowest product of a separate search over sites and conformers, which a learned potential proposed and DFT relaxed. No path to that product was calculated. This case's series take this value. In it Si15 is bonded to Si16, Si12 and Si28; Bi145 is bonded to Si27, Si31 and Si16.", "eV": {"r²SCAN+rVV10": -0.13, "HSE06-D3(BJ)": -0.22, "rev-vdW-DF2": -0.13, "RPBE": 0.09}, "agreement": "The slab's 3 methods with dispersion agree on the sign, and span 0.09 eV, or 69% of r²SCAN+rVV10's value. RPBE, without dispersion, has the opposite sign to r²SCAN+rVV10."}], "rate_constants": {"about": "log₁₀ of rates in s⁻¹ over one saddle at one site, by harmonic transition-state theory. Each takes its method's energies, and r²SCAN+rVV10's quantum vibrations of the atoms that the zero-point terms cover, with those under 50 cm⁻¹ raised to that. The spread is that of the methods with dispersion. It isn't the whole error, since tunnelling, other paths, anharmonic motion and the other atoms' entropy are left out. None is given where a barrier is too low for the theory, or from a molecule that the method binds by under 3kT. They haven't been checked against measurements, and aren't rates of growth or etching.", "tables": [{"of": "From the surface before the step over saddle 3.", "rates": [{"celsius": 400, "log10_per_second": {"r²SCAN+rVV10": 3.3, "HSE06-D3(BJ)": 5.0, "rev-vdW-DF2": 5.2, "RPBE": 3.4}, "spread_in_decades": 1.9}, {"celsius": 600, "log10_per_second": {"r²SCAN+rVV10": 5.6, "HSE06-D3(BJ)": 6.9, "rev-vdW-DF2": 7.0, "RPBE": 5.6}, "spread_in_decades": 1.4}, {"celsius": 800, "log10_per_second": {"r²SCAN+rVV10": 7.0, "HSE06-D3(BJ)": 8.1, "rev-vdW-DF2": 8.2, "RPBE": 7.0}, "spread_in_decades": 1.2}, {"celsius": 1000, "log10_per_second": {"r²SCAN+rVV10": 8.0, "HSE06-D3(BJ)": 8.9, "rev-vdW-DF2": 9.0, "RPBE": 8.0}, "spread_in_decades": 1.0}]}, {"of": "Backwards from the path's end over saddle 3. ", "rates": [{"celsius": 400, "log10_per_second": {"r²SCAN+rVV10": 3.6, "HSE06-D3(BJ)": 4.9, "rev-vdW-DF2": 4.8, "RPBE": 4.5}, "spread_in_decades": 1.3}, {"celsius": 600, "log10_per_second": {"r²SCAN+rVV10": 5.7, "HSE06-D3(BJ)": 6.8, "rev-vdW-DF2": 6.7, "RPBE": 6.5}, "spread_in_decades": 1.1}, {"celsius": 800, "log10_per_second": {"r²SCAN+rVV10": 7.1, "HSE06-D3(BJ)": 7.9, "rev-vdW-DF2": 7.9, "RPBE": 7.7}, "spread_in_decades": 0.8}, {"celsius": 1000, "log10_per_second": {"r²SCAN+rVV10": 8.1, "HSE06-D3(BJ)": 8.8, "rev-vdW-DF2": 8.7, "RPBE": 8.6}, "spread_in_decades": 0.7}]}]}, "notes": ["Where two minima follow each other on the path, the saddle between them wasn't located. They can differ in conformation or in bonding.", "HSE06-D3(BJ)'s values are less sure, since the program warned of the surface before the step, saddle 1, saddle 2, saddle 3, saddle 4 and the path's end (dispersion reference change)."], "states": {"about": "All of these are r²SCAN+rVV10's, unless a key names another method. An atom's number is its place in the cell, and a bonded neighbour is any atom within about 1.3 times the sum of the covalent radii, which at a saddle can be a mere contact. Energies count from the surface before the step, with any arriving gas far away. An imaginary wavenumber is from DFT's curvature along a direction that the optimiser's model gave, so its size is a lower limit. Bader's charges are left out where their basins were doubtful, and on a slab with covalent bonds between like atoms, where their signs can mislead. Löwdin's are on another scale, and are too positive by the electrons that their orbitals miss, as their mean shows. Atoms' moments are Hirshfeld's. A slab's gap and edges are those of the whole thin slab at its k-points, surface states and underside included, so they aren't the material's own. Those points omit Γ, so they can overstate even the slab's gap, and serve only to compare states. The dipole is the whole cell's, and is positive where its positive end is on top.", "in_order": [{"state": "the surface before the step", "is": "a minimum", "energy_eV": 0.0, "bonded_neighbours_Å": {"Si15": "Si27 2.32, Si31 2.32, Si16 2.37, Bi145 2.67", "Bi145": "Si16 2.66, Si15 2.67"}, "loewdin_charges_e": {"Si15": 0.0, "Bi145": 0.21, "mean of all atoms": 0.04}, "moments_muB": {"cell": 1.0, "Bi145": 0.82}, "gap_eV": {"r²SCAN+rVV10": 0.85, "HSE06-D3(BJ)": 1.21}, "band_edges_from_the_vacuum_eV": {"r²SCAN+rVV10": {"highest_filled": -5.17, "lowest_empty": -4.32}, "HSE06-D3(BJ)": {"highest_filled": -5.35, "lowest_empty": -4.13}}, "dipole_e_Å": 0.02}, {"state": "the path's start", "is": "a minimum", "energy_eV": 0.0}, {"state": "saddle 1", "is": "a saddle", "energy_eV": 0.34, "imaginary_wavenumber_per_cm": 11, "bonded_neighbours_Å": {"Si15": "Si27 2.31, Si31 2.35, Si16 2.39, Bi145 2.71", "Bi145": "Si15 2.71, Si11 2.76, Si16 3.21"}, "loewdin_charges_e": {"Si15": 0.02, "Bi145": 0.21, "mean of all atoms": 0.04}, "moments_muB": {"cell": 1.0, "Bi145": 0.47, "Si12": 0.11}, "gap_eV": {"r²SCAN+rVV10": 0.41, "HSE06-D3(BJ)": 0.64}, "dipole_e_Å": -0.02, "other_bonds_since_the_reactants": "Si11–Bi145 formed, and Si16–Bi145 parted"}, {"state": "intermediate 1", "is": "a minimum", "energy_eV": 0.16, "other_bonds_since_the_reactants": "Si11–Bi145 and Si27–Bi145 formed, and Si16–Bi145 parted"}, {"state": "saddle 2", "is": "a saddle", "energy_eV": 1.08, "imaginary_wavenumber_per_cm": 38, "bonded_neighbours_Å": {"Si15": "Si16 2.34, Si31 2.43, Si27 2.44, Bi145 2.57", "Bi145": "Si15 2.57, Si27 3.04, Si31 3.04, Si14 3.11"}, "loewdin_charges_e": {"Si15": 0.09, "Bi145": 0.3, "mean of all atoms": 0.04}, "moments_muB": {"cell": 1.0, "Bi145": 0.55}, "gap_eV": {"r²SCAN+rVV10": 0.56, "HSE06-D3(BJ)": 0.85}, "dipole_e_Å": -0.16, "other_bonds_since_the_reactants": "Si14–Bi145, Si27–Bi145 and Si31–Bi145 formed, and Si16–Bi145 parted"}, {"state": "intermediate 2", "is": "a minimum", "energy_eV": 0.16, "other_bonds_since_the_reactants": "Si3–Bi145 and Si31–Bi145 formed, and Si16–Bi145 parted"}, {"state": "saddle 3", "is": "a saddle", "energy_eV": 1.33, "imaginary_wavenumber_per_cm": 65, "bonded_neighbours_Å": {"Si15": "Si16 2.27, Si27 2.56, Bi145 2.56", "Bi145": "Si15 2.56, Si31 2.72, Si27 2.84"}, "loewdin_charges_e": {"Si15": 0.16, "Bi145": 0.29, "mean of all atoms": 0.04}, "moments_muB": {"cell": 1.0, "Si15": 0.32, "Bi145": 0.14}, "gap_eV": {"r²SCAN+rVV10": 0.47, "HSE06-D3(BJ)": 0.73}, "dipole_e_Å": -0.15, "other_bonds_since_the_reactants": "Si27–Bi145 and Si31–Bi145 formed, and Si15–Si31 and Si16–Bi145 parted"}, {"state": "intermediate 3", "is": "a minimum", "energy_eV": 1.28, "other_bonds_since_the_reactants": "Si15–Si28, Si27–Bi145 and Si31–Bi145 formed, and Si15–Si31 and Si16–Bi145 parted"}, {"state": "intermediate 4", "is": "a minimum", "energy_eV": 0.96, "other_bonds_since_the_reactants": "Si12–Si15, Si15–Si28, Si27–Bi145 and Si31–Bi145 formed, and Si15–Si27, Si15–Si31 and Si16–Bi145 parted"}, {"state": "saddle 4", "is": "a saddle", "energy_eV": 1.08, "imaginary_wavenumber_per_cm": 164, "bonded_neighbours_Å": {"Si15": "Si16 2.27, Si12 2.48, Si28 2.84, Bi145 2.83", "Bi145": "Si27 2.65, Si31 2.73, Si15 2.83"}, "loewdin_charges_e": {"Si15": 0.1, "Bi145": 0.25, "mean of all atoms": 0.04}, "moments_muB": {"cell": 1.0, "Si16": 0.3, "Si15": 0.16}, "gap_eV": {"r²SCAN+rVV10": 0.48, "HSE06-D3(BJ)": 0.75}, "dipole_e_Å": -0.17, "other_bonds_since_the_reactants": "Si12–Si15, Si15–Si28, Si27–Bi145 and Si31–Bi145 formed, and Si15–Si27, Si15–Si31 and Si16–Bi145 parted"}, {"state": "the path's end", "is": "a minimum", "energy_eV": 0.05, "bonded_neighbours_Å": {"Si15": "Si16 2.34, Si12 2.35, Si28 2.44", "Bi145": "Si27 2.67, Si31 2.67, Si16 2.73"}, "loewdin_charges_e": {"Si15": 0.11, "Bi145": 0.2, "mean of all atoms": 0.04}, "moments_muB": {"cell": 1.0, "Si15": 0.41}, "gap_eV": {"r²SCAN+rVV10": 0.51, "HSE06-D3(BJ)": 0.84}, "dipole_e_Å": -0.18, "other_bonds_since_the_reactants": "Si12–Si15, Si15–Si28, Si27–Bi145 and Si31–Bi145 formed, and Si15–Si27, Si15–Si31 and Si15–Bi145 parted"}]}, "structures": {"about": "Positions in Å of the reacting groups and the atoms that hold them, with the vacuum along +z. The slab is periodic in its plane, so two bonded atoms may be printed a cell apart. The minima and saddles are r²SCAN+rVV10's.", "the path's start": "Si11 7.93 7.47 15.53; Si12 10.13 7.41 14.75; Si14 3.19 11.19 15.51; Si15 8.06 11.19 15.08; Si16 10.43 11.18 15.15; Si27 7.55 9.21 13.97; Si28 11.10 9.33 13.93; Si31 7.55 13.16 13.97; Bi145 9.19 11.18 17.50", "saddle 1": "Si11 8.10 7.64 15.23; Si12 10.37 7.43 14.66; Si14 3.20 11.19 15.52; Si15 8.18 11.08 15.08; Si16 10.54 11.03 15.43; Si27 7.58 9.33 13.70; Si28 11.10 9.42 13.83; Si31 7.54 13.11 14.08; Bi145 8.40 9.49 17.26", "saddle 2": "Si11 7.99 7.48 15.51; Si12 10.18 7.47 14.73; Si14 3.09 11.19 15.46; Si15 8.61 11.19 15.16; Si16 10.92 11.19 15.51; Si27 7.58 9.28 14.05; Si28 11.12 9.43 13.95; Si31 7.58 13.09 14.05; Bi145 6.15 11.18 15.94", "saddle 3": "Si11 8.02 7.46 15.52; Si12 10.20 7.48 14.72; Si14 3.15 11.20 15.47; Si15 9.07 10.74 15.50; Si16 11.29 11.19 15.52; Si27 7.58 9.24 14.06; Si28 11.19 9.43 13.95; Si31 7.49 13.16 14.01; Bi145 6.57 11.28 15.76", "saddle 4": "Si11 7.81 7.38 15.47; Si12 10.14 7.62 15.00; Si14 3.19 11.16 15.50; Si15 10.08 9.67 16.40; Si16 11.19 11.21 15.17; Si27 7.46 9.11 13.92; Si28 11.07 9.39 13.76; Si31 7.62 13.04 14.04; Bi145 7.63 10.96 15.81", "the path's end": "Si11 7.88 7.44 15.54; Si12 10.25 7.53 15.07; Si14 3.19 11.18 15.50; Si15 11.53 9.21 16.11; Si16 10.46 11.07 15.17; Si27 7.50 9.16 13.99; Si28 11.09 9.33 13.71; Si31 7.56 13.16 13.97; Bi145 7.79 11.16 15.73"}, "notes_on_the_results": {"doubts": ["The program warned of the lowest product in HSE06-D3(BJ) (dispersion reference change)."]}, "run_times": ["relaxations with the learned potential PET-MAD and D3(BJ), 5 runs (145 atoms): 86 to 178 s each on 8 vCPUs (AMD EPYC, Intel Xeon).", "r²SCAN+rVV10 relaxation in our DFT code, with the learned potential PET-MAD choosing the steps, 10 runs (145 atoms): 291 to 1,175 s each on 16 vCPUs (AMD EPYC, Intel Xeon).", "r²SCAN+rVV10 single point in our DFT code, with a search for lower electronic states, 20 runs (145 atoms): 132 to 776 s each on 16 vCPUs (AMD EPYC, AMD EPYC 9755, Intel Xeon).", "search for the step's paths with the learned potential PET-MAD and D3(BJ), 2 runs (145 atoms): 4,264 to 8,322 s each on 16 vCPUs (AMD EPYC, Intel Xeon).", "r²SCAN+rVV10 search for saddles and their ends in our DFT code, with the learned potential PET-MAD choosing the steps, 2 runs (145 atoms): 29,160 to 54,044 s each on 16 vCPUs (Intel Xeon).", "search for the lowest product with the learned potential PET-MAD and D3(BJ) (145 atoms): 79 s on 16 vCPUs (AMD EPYC).", "rev-vdW-DF2 single point in our DFT code, with a search for lower electronic states, 3 runs (145 atoms): 101 to 313 s each on 16 vCPUs (AMD EPYC, AMD EPYC 9755, Intel Xeon Platinum 8259CL).", "RPBE single point in our DFT code, with a search for lower electronic states, 3 runs (145 atoms): 78 to 175 s each on 16 vCPUs (AMD EPYC, Intel Xeon).", "HSE06-D3(BJ) single point in our DFT code, with a search for lower electronic states, 3 runs (145 atoms): 19 to 20 s each on one H100.", "r²SCAN+rVV10 force constants by finite differences in our DFT code, 7 runs (145 atoms): 800 to 2,266 s each on 16 vCPUs (AMD EPYC, AMD EPYC 9755, Intel Xeon).", "rev-vdW-DF2 single points on 5 structures in our DFT code, with a search for lower electronic states (145 atoms): 1,397 s on 16 vCPUs (Intel Xeon).", "RPBE single points on 5 structures in our DFT code, with a search for lower electronic states (145 atoms): 781 s on 16 vCPUs (Intel Xeon).", "HSE06-D3(BJ) single points on 5 structures in our DFT code, with a search for lower electronic states (145 atoms): 100 s on one H100."]}